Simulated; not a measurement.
{"formula": "La3Au7Si4", "space_group": "C2/m", "property": "Bader charges", "method": {"name": "r²SCAN, with Bader's analysis of the density", "program": "our DFT code", "known_error": "In our tests on over 100 crystals, our DFT code's and VASP's mean charges of an element differed by 0.01 e in the median, and by about 0.3 e at most, in perchlorates, where our DFT code's match a calculation with all the electrons."}, "notes": ["Sites are numbered by element in the order of the structure's list, and are given only where an element's atoms differ by 0.05 e or more.", "A Bader charge is not an oxidation state: in a salt it's usually smaller, and in an alloy it also counts how the atoms share the space.", "Our own script averages the atoms' charges, and gives any maximum of the density on a bond between two like atoms of a non-metal or metalloid to those atoms.", "Electrons between the atoms, as in an electride, count as an atom's unless the density has a maximum there.", "The values leave out spin–orbit coupling."], "values": {"mean_charges_e": {"La": 1.63, "Au": -0.76, "Si": 0.1}, "charges_of_unlike_sites_e": {"Au1": -0.62, "Au2": -0.82, "Au3": -0.94, "Au4": -0.58, "Si1": -0.01, "Si2": 0.21}, "mean_basin_volumes_Å3": {"La": 20.5, "Au": 22.3, "Si": 16.4}}, "structure": {"cell": {"a": 16.512, "b": 4.399, "c": 9.649, "beta": 126.07}, "sites": [["La", "2a", 0, 0, 0], ["La", "4i", 0.3117, 0, 0.3073], ["Au", "2c", 0, 0, 0.5], ["Au", "4i", 0.1562, 0, 0.4125], ["Au", "4i", 0.3291, 0, 0.9696], ["Au", "4i", 0.489, 0, 0.7089], ["Si", "4i", 0.1244, 0, 0.8417], ["Si", "4i", 0.3341, 0, 0.7117]], "relaxed_in": "r²SCAN", "starting_structure": "a calculated one from the Alexandria database"}, "ground_state": {"method": "r²SCAN", "program": "our DFT code", "energy_above_hull_meV_per_atom": 75, "magnetic_order": "none"}, "run_times": {"this_property": ["Our DFT code, r²SCAN single point with Bader charges (14 atoms, 324 k-points): 16 s on 16 vCPUs (AMD EPYC)."]}}